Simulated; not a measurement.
{"formula": "Li2GeF6", "space_group": "P4_2/mnm", "property": "dielectric response", "method": {"name": "r²SCAN perturbation theory, at 0 K", "program": "dft", "known_error": "In our tests against measurements, in r²SCAN, electronic permittivities of main-group and closed-shell compounds were typically 4% too high (65 crystals), and static ones under 20 were 4% off (85, mostly measured at room temperature)."}, "notes": ["The indices and the reflectance, at normal incidence, hold well below the gap and above the vibrations, and the polarisability is by Clausius and Mossotti's relation. A single permittivity is a mean over directions, and the single index and the reflectance follow from the mean electronic permittivity. The principal indices are listed lowest first, and the birefringence is their spread.", "Tensors have x along a and y in the plane of a and b, and a Born tensor is that of the atom at its site's listed position, with a row for each direction of the field. An element's sites are numbered in the structure's order.", "The listed frequencies are harmonic, at Γ and transverse, with each degenerate set given once. Stability away from Γ wasn't calculated.", "The remaining notes are on the crystal's structure and ground state.", "The gap of a halide in r²SCAN is typically 25 to 35% too narrow, by our tests."], "values": {"static_permittivity": 6.08, "electronic_permittivity": 2.06, "ionic_permittivity": 4.03, "refractive_index": 1.43, "principal_refractive_indices": [1.43, 1.43, 1.442], "birefringence": 0.013, "reflectance_below_the_gap": 0.032, "electronic_polarisability_Å3_per_formula_unit": 5.65, "static_permittivity_tensor": [[6.31, 0, 0], [0, 6.31, 0], [0, 0, 5.63]], "electronic_permittivity_tensor": [[2.04, 0, 0], [0, 2.04, 0], [0, 0, 2.08]], "born_charges_e": [{"site": "Li", "mean": 1.12, "tensor": [[1.11, 0.04, 0], [0.04, 1.11, 0], [0, 0, 1.15]]}, {"site": "Ge", "mean": 3.55, "tensor": [[3.54, 0.09, 0], [0.09, 3.54, 0], [0, 0, 3.57]]}, {"site": "F1", "mean": -0.98, "tensor": [[-1.08, -0.38, 0], [-0.38, -1.08, 0], [0, 0, -0.77]]}, {"site": "F2", "mean": -0.96, "tensor": [[-0.9, -0.21, -0.19], [-0.21, -0.9, -0.19], [-0.17, -0.17, -1.08]]}], "infrared_active_frequencies_cm-1": [86, 250, 259, 301, 307, 329, 337, 385, 387, 573, 590, 605], "permittivity_that_each_adds": [0.0, 0.62, 0.54, 1.23, 0.06, 0.11, 1.02, 0.02, 0.01, 0.26, 0.06, 0.1], "other_optical_frequencies_cm-1": [70, 107, 138, 157, 180, 216, 244, 255, 256, 315, 327, 330, 331, 340, 351, 360, 404, 447, 456, 489, 497, 541, 625, 636, 676], "highest_polar_longitudinal_frequency_cm-1": 686}, "structure": {"cell": {"a": 4.558, "c": 8.756}, "sites": [["Li", "4e", 0, 0, 0.3384], ["Ge", "2a", 0, 0, 0], ["F", "4f", 0.2805, 0.2805, 0], ["F", "8j", 0.3096, 0.3096, 0.3493]], "relaxed_in": "r²SCAN", "starting_structure": "a calculated one from the Materials Project"}, "ground_state": {"method": "r²SCAN", "program": "dft", "energy_above_hull_meV_per_atom": 0, "magnetic_order": "none"}, "notes_on_the_results": {"notes": ["Of the 4.03 that the ions add to the mean permittivity, 1.23 comes from the vibration at 301 cm⁻¹ (kinetic energy 67% F, 22% Li and 12% Ge), 1.02 from that at 337 cm⁻¹ (52% Li and 39% F) and 0.62 from that at 250 cm⁻¹ (46% Li, 41% F and 12% Ge). The polar vibrations' mean frequency, weighted by what each adds and taken over inverse squares, is 304 cm⁻¹.", "The lowest optical vibration's kinetic energy is 100% F, and the highest one's 62% F and 34% Ge.", "The structure's symmetry forbids piezoelectricity."]}, "run_times": {"this_property": ["r²SCAN DFPT Γ-point phonons, permittivity and Born charges with their ground state (18 atoms, 75 k-points, further k-points of its own for the field's response): 36 s on 16 vCPUs (AMD EPYC)."]}}